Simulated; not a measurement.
{"formula": "FeU2S5", "space_group": "C2/c", "property": "lattice thermal conductivity", "of": {"temperature_K": 600}, "method": {"name": "the phonons' Boltzmann equation with three-phonon, four-phonon and isotope scattering but none by spins, and wave-like tunnelling between branches, on forces from r²SCAN", "program": "The DFT code, phono3py 4.13 and FourPhonon 1.3, with our own scripts for the force constants", "known_error": "In our test of r²SCAN near 300 K on 7 crystals with such strongly damped phonons, it was typically a factor of 1.4 from the measured value, and mostly too low. None of those was a metal or a magnet, or held hydrogen."}, "notes": ["The crystal is taken as perfectly ordered, and any mixing of its elements on one kind of site, as in a solid solution, would usually lower the conductivity, and greatly if their masses differ widely.", "The conductivity is a mean over directions, for the perfect lattice as it is at 0 K, whether or not that survives to this temperature.", "The forces are those of the antiferromagnetic state that was calculated, at 0 K. Heat that the spins carry is left out, and so is their scattering of phonons. That scattering would lower the lattice's part, above all where the spins are disordered. In our test at 300 K, MnF₂, MnO and MnTe, and NiO and Fe₂O₃ with a U, came out at 0.7 to 1.4 times their measured conductivities, but Cr₂O₃ at 3.4 times.", "The strongest bonds set the cubic forces' share, which says little of a loosely held atom.", "The carriers' medians are weighted by the heat that each mode carries, and that of the free path needn't be the product of the other two. These medians follow whichever modes still carry the heat, so more scattering can raise them.", "Branches are counted from the lowest at each wavevector.", "The phonons' mesh has 486 wavevectors, and a listed mode's share of the heat is that of all its equivalent wavevectors together. The modes nearest Γ also stand for the longer waves that the mesh misses, so their shares, and those of the lowest frequencies, depend on the mesh.", "Tunnelling between branches is in the conductivity, and is left out of the shares of the heat and of the medians.", "An element's sites are numbered in the order in which the structure lists them.", "The heat capacity and the diffusivity too are the vibrations' alone.", "Wavevectors q are in the reciprocal axes of the conventional cell.", "The vibrations are calculated without spin–orbit coupling, which can shift them with such heavy atoms.", "The remaining notes are on the crystal's structure and ground state.", "A partly filled 5f shell has several states in r²SCAN, and a calculation can end in one that is up to 0.1 eV per atom above the lowest, with another gap and another ranking of the magnetic orders.", "The ground state's moments on uranium are the spins alone, without the orbital moments that spin–orbit coupling brings. The real moments on uranium, and their order, may be quite different, or they may vanish.", "r²SCAN puts the filled 5f levels of uranium too high and the empty ones too low, so the real gap may be much wider than r²SCAN's.", "With spin–orbit coupling a gap in r²SCAN is usually too narrow, so it needn't be nearer the real one than the gap without.", "r²SCAN can choose the wrong magnetic order, or give one to a crystal that really has none."], "caution": "Some of these results are doubtful; see the notes after them.", "structure": {"cell": {"a": 14.809, "b": 6.376, "c": 6.993, "beta": 97.69}, "sites": [["Fe", "4c", 0.25, 0.25, 0], ["U", "8f", 0.1062, 0.2202, 0.583], ["S", "4e", 0, 0.075, 0.25], ["S", "8f", 0.0918, 0.3796, 0.9307], ["S", "8f", 0.2193, 0.0758, 0.3112]], "relaxed_in": "r²SCAN", "starting_structure": "a calculated one from the Materials Project"}, "values": {"conductivity_W_per_m_K": 1.2, "conductivity_by_axis_W_per_m_K": {"a": 1.2, "b": 1.1, "c": 1.4}, "isotopically_pure_conductivity_W_per_m_K": 1.2, "conductivity_in_100_nm_grains_W_per_m_K": 1.0, "conductivity_by_axis_within_one_100_nm_grain_W_per_m_K": {"a": 1.1, "b": 0.88, "c": 1.2}, "frequency_below_which_heat_is_carried_in_100_nm_grains_cm-1": {"50%": 42, "90%": 119}, "percent_of_heat_by_the_lowest_three_branches_in_100_nm_grains": 73, "lattice_thermal_diffusivity_mm2_per_s": 0.63, "isochoric_heat_capacity_MJ_per_m3_K": 1.99, "heat_carriers": {"median_free_path_nm": 18, "median_speed_km_per_s": 2.2, "median_lifetime_ps": 6.3, "percent_of_heat_capacity_that_carries_half_the_heat": 0.55}, "frequency_below_which_heat_is_carried_cm-1": {"50%": 38, "90%": 97}, "percent_of_heat_by_frequency_cm-1": {"0 to 20": 12, "20 to 40": 43, "40 to 60": 23, "60 to 80": 9, "80 to 100": 3, "100 to 120": 2, "120 to 140": 1, "140 to 160": 0, "160 to 180": 1, "180 to 200": 1, "over 200": 5}, "percent_of_heat_by_branch": {"1": 27, "2": 26, "3": 26, "4": 4, "5": 2, "6": 1, "7 to 48": 14}, "modes_that_carry_the_most_heat": [{"branch": 3, "at": "q = (0, 1/9, 0)", "equivalent_wavevectors": 2, "frequency_cm-1": 22, "speed_km_per_s": 3.8, "lifetime_ps": 37, "percent_of_heat": 4.7}, {"branch": 3, "at": "q = (0, 0, 1/9)", "equivalent_wavevectors": 2, "frequency_cm-1": 24, "speed_km_per_s": 4.5, "lifetime_ps": 19, "percent_of_heat": 3.0}, {"branch": 2, "at": "q = (1/3, 0, 0)", "equivalent_wavevectors": 2, "frequency_cm-1": 20, "speed_km_per_s": 2.7, "lifetime_ps": 29, "percent_of_heat": 2.6}, {"branch": 3, "at": "q = (0, 1/9, 1/9)", "equivalent_wavevectors": 4, "frequency_cm-1": 35, "speed_km_per_s": 4.3, "lifetime_ps": 8.7, "percent_of_heat": 2.5}, {"branch": 2, "at": "q = (0, 0, 1/9)", "equivalent_wavevectors": 2, "frequency_cm-1": 15, "speed_km_per_s": 2.7, "lifetime_ps": 42, "percent_of_heat": 2.5}, {"branch": 1, "at": "q = (0, 1/9, 1/9)", "equivalent_wavevectors": 4, "frequency_cm-1": 15, "speed_km_per_s": 1.8, "lifetime_ps": 42, "percent_of_heat": 2.1}, {"branch": 3, "at": "q = (1/3, 0, 0)", "equivalent_wavevectors": 2, "frequency_cm-1": 33, "speed_km_per_s": 4.1, "lifetime_ps": 8.6, "percent_of_heat": 1.8}, {"branch": 3, "at": "q = (1/3, 1/9, 0)", "equivalent_wavevectors": 4, "frequency_cm-1": 40, "speed_km_per_s": 3.9, "lifetime_ps": 6.2, "percent_of_heat": 1.8}], "heat_capacity_weighted_anharmonic_linewidth_percent_of_frequency": 5.9, "cubic_forces_at_classical_thermal_displacements_percent_of_harmonic": 24, "four_phonon_percent_of_heat_carrying_phonons_scattering": 9, "tunnelling_percent_of_conductivity": 23}, "ground_state": {"method": "r²SCAN", "program": "dft", "energy_above_hull_meV_per_atom": 0, "magnetic_order": "antiferromagnetic"}, "notes_on_the_results": {"notes": ["The force constants were fitted to the forces in 86 randomly displaced supercells, with Born charges found by perturbation theory with PBEsol+U, on the crystal as relaxed in that, with a U of 3.5 eV on Fe and 4 eV on uranium.", "The conductivity would be 8% higher without four-phonon scattering, and unchanged in the relaxation-time approximation.", "Our own correction for the longest sound waves, which phono3py's mesh samples poorly, gives 12% of the conductivity.", "The grains' walls are taken to scatter every phonon. The conductivity in grains includes 0.28 W/(m K) of tunnelling, which was calculated again with the walls' scattering added to the modes' widths. The values by axis within one grain include tunnelling.", "Tunnelling isn't calculated again for the mean values without four-phonon scattering and with one isotope of each element, but is held at 0.28 W/(m K).", "By the fitted force constants, the lowest optical mode at Γ is 62 cm⁻¹, with 97% of its kinetic energy on U; and the lowest mode of the waves that double the cell, at the zone-boundary point q = (1, 0, 0), is 46 cm⁻¹, moving the atoms mostly along b, with 74% of its kinetic energy on U, 15% on S (12% on S3) and 11% on Fe. A mode can be low because its atoms are heavy, so these shares needn't show which atom is held most loosely.", "At 600 K its phonons are strongly damped. Heat then also shifts their frequencies, which is left out, and can change the value by a third or more.", "A separate calculation of its harmonic spectrum, by frozen waves, found no imaginary mode at its own wavevectors."]}, "run_times": {"this_property": ["Drawing of randomly displaced supercells: 2 s on 4 vCPUs (AMD EPYC).", "r²SCAN single point, 90 runs (spin-polarised): from 31 s (48 atoms, 6 k-points) to 3.1 min (80 atoms, 12 k-points) on 16 vCPUs, summing to 1.9 h.", "PBEsol+U single point, 4 runs (16 atoms, spin-polarised): from 23 s (18 k-points, light settings) to 2.2 min (36 k-points) on 4 vCPUs (AMD EPYC), summing to 4.4 min.", "PBEsol+U single point (16 atoms, 120 k-points, spin-polarised): 88 s on 16 vCPUs (AMD EPYC).", "PBEsol+U search for the lowest filling of the orbitals, 2 runs (16 atoms, 9 k-points, spin-polarised, light settings): 22 to 73 s each on 4 vCPUs (AMD EPYC).", "PBEsol+U relaxation (16 atoms, 36 k-points, spin-polarised, 8 steps): 2.9 min on 16 vCPUs (AMD EPYC).", "PBEsol+U single point with band energies, 3 runs (16 atoms, 120 k-points, spin-polarised): from 54 s (bands at 132 k-points) to 62 s (bands at 51 k-points) on 16 vCPUs (AMD EPYC), summing to 2.9 min.", "PBEsol+U DFPT permittivity and Born charges with their ground state (16 atoms, 90 k-points, 672-point k-mesh for the field's response in a reduced basis, spin-polarised): 12 min on 32 vCPUs (Intel Xeon).", "phono3py and FourPhonon, phonon Boltzmann transport with three-phonon scattering and randomly sampled four-phonon processes, after a fit of force constants to given forces (16 atoms, 486 three-phonon q-points): 6.5 min on 16 vCPUs (AMD EPYC).", "Together these used 40 vCPU-hours."]}}